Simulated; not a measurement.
{"what": "the Si 2p XPS line, atom by atom", "series": ["the Si 2p line in this stack, by the atom's bonds and depth, with typical atoms of the commonest and the most unlike bondings", "the core lines of Si₀.₇₅Ge₀.₂₅ on Si(001) and of stacks of the same bonding, by the alloy's share of Ge", "the Si 2p line of a film, from that of the Si₀.₅Ge₀.₅ beside it, by the film"], "stack": "Si₀.₅Ge₀.₅ on Si(001)", "model": "The clean cell has 240 atoms and is 12.2 × 12.2 Å in the plane. It repeats 17 Å of Si₀.₅Ge₀.₅ and 16 Å of Si, with no vacuum. The cell is a coherent (001) superlattice of 17 Å of Si₀.₅Ge₀.₅ and 16 Å of Si, with Si's r²SCAN lattice constant in the plane (a = 5.444 Å). The Si₀.₅Ge₀.₅ is compressed by 1.9%. The alloy is quasi-random, with nearly its mean composition in each plane, and its band edges are those of a small cell that was chosen to match larger random ones'. It was built from the ideal lattices, and r²SCAN relaxed its atoms and, with the alloy ordered, its period.", "method": "XPS binding energies by ΔSCF in VASP 6.6.1, with plane waves to 420 eV and PAW potentials, in the screened hybrid HSE06, the meta-GGA r²SCAN and the GGA PBEsol, each self-consistent. A binding energy is the total energy with one core electron taken from one atom, less the ground state's, with the atoms held. The valence electrons relax about the hole. The hole is spherical and has no spin, and the other core electrons are frozen, so there are no multiplets, spin–orbit splittings, satellites or widths. The structures were relaxed beforehand in our DFT code's HSE06. The runs have the one k-point (¼, ¼, ¼). The electron leaves the cell, and the hole's periodic images are removed by this study's own solution of Komsa and Pasquarello's model, with the layers' calculated optical permittivities. That leaves a lone hole at its nearest interface, with the thick layer on each side going on for ever, and with any layer of under 8.5 Å between them as it is. No layer has free carriers. The PAW files are Ge_d_GW and Si_GW. VASP's warning from BRMIX comes once, as a charged cell's run starts from neutral atoms' densities, and is harmless there. Where mixing didn't settle, a run went on by direct minimisation, and any error from FEXCP is that first try's.", "known_errors": "Against measurements, this study's HSE06 values (r²SCAN's at metals) were off on average by 0.32 eV (28.4%) in 55 shifts of atoms at interfaces or defects (with the right sign in 50 of the 51 of 0.3 eV or more), 0.33 eV (12.1%) in 16 shifts between layers (with the right sign in 16 of the 16 of 0.3 eV or more) and 0.42 eV (42% of a typical shift of 1 eV) in 38 lines counted from another element's or from a metal's Fermi level. Our marks are 25% with nine right signs in ten for each of the first two groups, and 0.5 eV for the third. By those, the first misses. Without GeO₂'s values, whose miss led us to change Ge's PAW file, the first group was 0.29 eV (26.6%) off, and the first misses. 49 more measured values have no calculated one. A measured peak's assignment to a bonding is itself often inferred, and some were measured on another shell, as Ga's and Ge's 3d. Of the shifts in the first two groups, Si's 36 were 0.20 eV (10.8%) off. As a test of the frozen core, HSE06's shifts between gas molecules were set against all-electron ΔSCF in PySCF: Si 2p was, on average over 5 shifts, 0.26 eV (12%) too large. In r²SCAN, a cell of twice the area moved six shifts in three clean stacks by up to 0.04 eV (4% of a shift of 1 eV), and a 4 × 4 mesh of k-points by up to 0.01. A shift between two layers includes this model's interface dipole. Its error can only be judged from the band offsets, which have the functional's own error too. In our DFT code's HSE06 its barrier for holes from Si₀.₅Ge₀.₅ into Si, as a mean over its interfaces, is 0.15 eV (42%) over one laboratory's measurement.", "conventions": "A shift is positive where the binding energy is higher, and counts from a layer's mean line in the clean stack: Si 2p from that of the Si₀.₅Ge₀.₅. A mean line is that of the layer's regular inner atoms, with their mean initial state and the mean screening of up to three of them. A shift's initial-state part is that of the core's Kohn–Sham level in the ground state, and its final-state part is the rest, which comes from how the hole is screened. Each binding energy is calculated as a difference from the same line in a gas, and put on an absolute scale by the measured Si 2p at 107.3 eV in SiH₄ (as given in Ozaki, arXiv:1607.05544, 2016). A shift uses no measured value. The valence edge of Si₀.₅Ge₀.₅ is its bulk's, at the layer's middle in the clean stack, in each functional's own bands, and a crystal's includes spin–orbit coupling. Its distance from this cell's last filled level is our DFT code's, with r²SCAN's for PBEsol. A measurement from the Fermi level is higher by that level's height over the edge. An IAO charge is an atom's charge in our DFT code's intrinsic atomic orbitals, in HSE06, without the hole. Atoms keep their numbers in the clean stack. A depth counts from the plane that divides two layers, which an interface's own atoms can lie on either side of. Interface 1 is the (001) interface of Si₀.₅Ge₀.₅ under Si. Interface 2 is the (001) interface of Si under Si₀.₅Ge₀.₅.", "mean_lines": [{"line": "Si 2p", "layer": "Si₀.₅Ge₀.₅", "inner_atoms": 40, "of_which_a_hole_counts_in_the_mean": 1, "shift_eV": "the zero", "Si 2p binding energy from the valence edge of Si₀.₅Ge₀.₅, eV": {"HSE06": 99.62, "r²SCAN": 99.75, "PBEsol": 100.04}, "standard_deviation_of_their_initial_state_shifts_in_PBEsol_eV": 0.05, "slope_of_the_layer's_initial_state_shifts_along_z_in_PBEsol_eV_per_nm": 0.0, "part of the line that is screening by the other layers, in the continuum model, eV": 0.0}, {"line": "Si 2p", "layer": "Si", "inner_atoms": 80, "of_which_a_hole_counts_in_the_mean": 1, "shift_eV": {"HSE06": 0.0, "r²SCAN": 0.0, "PBEsol": 0.0}, "Si 2p binding energy from the valence edge of Si₀.₅Ge₀.₅, eV": {"HSE06": 99.62, "r²SCAN": 99.74, "PBEsol": 100.04}, "standard_deviation_of_their_initial_state_shifts_in_PBEsol_eV": 0.01, "slope_of_the_layer's_initial_state_shifts_along_z_in_PBEsol_eV_per_nm": 0.0, "part of the line that is screening by the other layers, in the continuum model, eV": 0.0}], "atoms_with_a_hole": [{"atom": "Si67", "place": "7.7 Å into the Si₀.₅Ge₀.₅ from interface 1", "bonds_angstrom": {"Si55": 2.332, "Ge74": 2.371, "Ge57": 2.382, "Ge78": 2.388}, "iao_charge": 0.07, "Si 2p shift, eV": {"HSE06": -0.01, "r²SCAN": 0.0, "PBEsol": 0.0}, "parts_of_PBEsol's_shift_eV": {"initial_state": 0.02, "final_state": -0.02}}, {"atom": "Si82", "place": "4.9 Å into the Si₀.₅Ge₀.₅ from interface 1", "bonds_angstrom": {"Ge93": 2.376, "Ge72": 2.38, "Ge97": 2.381, "Ge78": 2.381}, "iao_charge": 0.09, "Si 2p shift, eV": {"HSE06": 0.06, "r²SCAN": 0.07, "PBEsol": 0.06}, "parts_of_PBEsol's_shift_eV": {"initial_state": 0.11, "final_state": -0.05}}, {"atom": "Si92", "place": "3.5 Å into the Si₀.₅Ge₀.₅ from interface 1", "bonds_angstrom": {"Si109": 2.347, "Si90": 2.35, "Si102": 2.36, "Si81": 2.364}, "iao_charge": 0.0, "Si 2p shift, eV": {"HSE06": 0.0, "r²SCAN": -0.01, "PBEsol": -0.01}, "parts_of_PBEsol's_shift_eV": {"initial_state": -0.06, "final_state": 0.05}}, {"atom": "Si109", "place": "2.1 Å into the Si₀.₅Ge₀.₅ from interface 1", "bonds_angstrom": {"Si92": 2.347, "Ge99": 2.376, "Ge111": 2.379, "Ge120": 2.381}, "iao_charge": 0.07, "Si 2p shift, eV": {"HSE06": 0.01, "r²SCAN": 0.02, "PBEsol": 0.02}, "parts_of_PBEsol's_shift_eV": {"initial_state": 0.04, "final_state": -0.02}}, {"atom": "Si127", "place": "0.7 Å into the Si from interface 1", "bonds_angstrom": {"Si117": 2.354, "Si114": 2.357, "Si137": 2.359, "Si134": 2.364}, "iao_charge": 0.0, "Si 2p shift, eV": {"HSE06": 0.01, "r²SCAN": 0.0, "PBEsol": 0.0}, "parts_of_PBEsol's_shift_eV": {"initial_state": -0.05, "final_state": 0.05}}, {"atom": "Si129", "place": "0.7 Å into the Si from interface 1", "bonds_angstrom": {"Si139": 2.349, "Si131": 2.353, "Ge111": 2.389, "Ge119": 2.395}, "iao_charge": 0.05, "Si 2p shift, eV": {"HSE06": 0.05, "r²SCAN": 0.05, "PBEsol": 0.05}, "parts_of_PBEsol's_shift_eV": {"initial_state": 0.05, "final_state": 0.0}}, {"atom": "Si179", "place": "7.5 Å into the Si from interface 1", "bonds_angstrom": {"Si164": 2.356, "Si189": 2.356, "Si184": 2.356, "Si169": 2.356}, "iao_charge": 0.0, "Si 2p shift, eV": {"HSE06": 0.0, "r²SCAN": 0.0, "PBEsol": 0.0}, "parts_of_PBEsol's_shift_eV": {"initial_state": -0.07, "final_state": 0.07}}, {"atom": "Si232", "place": "0.7 Å into the Si from interface 2", "bonds_angstrom": {"Si2": 2.347, "Si230": 2.353, "Si222": 2.357, "Ge10": 2.396}, "iao_charge": 0.02, "Si 2p shift, eV": {"HSE06": 0.01, "r²SCAN": 0.01, "PBEsol": 0.01}, "parts_of_PBEsol's_shift_eV": {"initial_state": -0.02, "final_state": 0.03}}, {"atom": "Si7", "place": "0.7 Å into the Si₀.₅Ge₀.₅ from interface 2", "bonds_angstrom": {"Si237": 2.344, "Si234": 2.345, "Ge17": 2.381, "Ge14": 2.384}, "iao_charge": 0.04, "Si 2p shift, eV": {"HSE06": 0.0, "r²SCAN": 0.0, "PBEsol": 0.0}, "parts_of_PBEsol's_shift_eV": {"initial_state": 0.0, "final_state": 0.0}}, {"atom": "Si2", "place": "0.7 Å into the Si₀.₅Ge₀.₅ from interface 2", "bonds_angstrom": {"Si238": 2.343, "Si232": 2.347, "Si13": 2.353, "Ge17": 2.383}, "iao_charge": 0.02, "Si 2p shift, eV": {"HSE06": -0.03, "r²SCAN": -0.03, "PBEsol": -0.03}, "parts_of_PBEsol's_shift_eV": {"initial_state": -0.07, "final_state": 0.04}}, {"atom": "Si54", "place": "7.7 Å into the Si₀.₅Ge₀.₅ from interface 2", "bonds_angstrom": {"Si47": 2.333, "Si66": 2.345, "Si43": 2.345, "Ge64": 2.387}, "iao_charge": 0.02, "Si 2p shift, eV": {"HSE06": -0.07, "r²SCAN": -0.07, "PBEsol": -0.07}, "parts_of_PBEsol's_shift_eV": {"initial_state": -0.1, "final_state": 0.03}}, {"atom": "Si52", "place": "7.7 Å into the Si₀.₅Ge₀.₅ from interface 2", "bonds_angstrom": {"Si41": 2.335, "Si62": 2.344, "Ge50": 2.392, "Ge69": 2.393}, "iao_charge": 0.04, "Si 2p shift, eV": {"HSE06": 0.0, "r²SCAN": 0.0, "PBEsol": 0.0}, "parts_of_PBEsol's_shift_eV": {"initial_state": 0.0, "final_state": 0.0}}], "agreement_of_the_functionals_on_those_shifts": {"margin": 0.1, "all methods": {"on_each_atom's_sign": {"agree": 0, "disagree": 0, "too_close_to_tell": 12}, "on_each_pair's_order": {"agree": 2, "disagree": 0, "too_close_to_tell": 64}}, "r²SCAN against HSE06": {"on_each_atom's_sign": {"agree": 0, "disagree": 0, "too_close_to_tell": 12}, "on_each_pair's_order": {"agree": 2, "disagree": 0, "too_close_to_tell": 64}, "mean_difference": 0.000833, "mean_absolute_difference_as_percent_of_the_mean_size": null, "mean_absolute_difference_in_changes_between_atoms_as_percent_of_their_mean_size": null}, "PBEsol against HSE06": {"on_each_atom's_sign": {"agree": 0, "disagree": 0, "too_close_to_tell": 12}, "on_each_pair's_order": {"agree": 2, "disagree": 0, "too_close_to_tell": 64}, "mean_difference": 0.0, "mean_absolute_difference_as_percent_of_the_mean_size": null, "mean_absolute_difference_in_changes_between_atoms_as_percent_of_their_mean_size": null}}, "PBEsol's initial-state shifts of all the Si atoms, with no hole": [{"layer": "Si₀.₅Ge₀.₅", "bonded_to": "four Ge", "atoms": 2, "mean_eV": 0.1, "range_eV": [0.09, 0.11]}, {"layer": "Si₀.₅Ge₀.₅", "bonded_to": "three Ge and one Si", "atoms": 14, "mean_eV": 0.04, "range_eV": [0.02, 0.06]}, {"layer": "Si₀.₅Ge₀.₅", "bonded_to": "two Ge and two Si", "atoms": 24, "mean_eV": 0.0, "range_eV": [-0.05, 0.03]}, {"layer": "Si₀.₅Ge₀.₅", "bonded_to": "three Si and one Ge", "atoms": 12, "mean_eV": -0.05, "range_eV": [-0.1, 0.0]}, {"layer": "Si₀.₅Ge₀.₅", "bonded_to": "four Si", "atoms": 8, "mean_eV": -0.08, "range_eV": [-0.1, -0.05]}, {"layer": "Si", "bonded_to": "two Ge and two Si", "atoms": 3, "mean_eV": 0.03, "range_eV": [0.01, 0.05]}, {"layer": "Si", "bonded_to": "three Si and one Ge", "atoms": 14, "mean_eV": -0.03, "range_eV": [-0.05, 0.0]}, {"layer": "Si", "bonded_to": "four Si", "atoms": 103, "mean_eV": -0.07, "range_eV": [-0.1, -0.05]}], "median minutes for one hole on 32 CPUs, with each functional starting from the last one's orbitals": {"PBEsol": 6.3, "r²SCAN": 8.5, "HSE06": 42.3}, "run_times": ["single points of the ground state in VASP, in PBEsol, then r²SCAN, then HSE06 (240 atoms): 4,294 s on 32 vCPUs (AMD EPYC).", "single points with a core hole in VASP, in PBEsol, then r²SCAN, then HSE06, 12 runs (240 atoms): 2,484 to 6,788 s each on 32 vCPUs (AMD EPYC, Intel Xeon)."]}